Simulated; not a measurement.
{"formula": "Mg6RuTe2", "space_group": "P-62m", "property": "optical response and colour of a metal", "method": {"name": "r²SCAN", "program": "dft", "known_error": "In our tests on 21 metals, its reflectance near 633 nm missed the measured one by 4 percentage points in the median, but by 19 to 28 in copper, TiN and AuAl₂, and in an earlier test by 38 in VN."}, "notes": ["The spectrum is that of independent particles, without local fields or spin–orbit coupling. The free electrons' damping isn't calculated, but taken as 0.1 eV. The transitions between bands are smeared by 0.1 eV, and their lifetimes, which would smooth peaks and dips, are left out.", "A reflectance is a flat surface's at normal incidence, and the colour is that of its mirror reflection in daylight. They and ε are means over polarisations. The film is free-standing and has that mean ε, and the sunlight is AM1.5G. The sphere is far smaller than the wavelength, and a value for a range is a mean over photon energy.", "These are the figures of the magnetic order that is given, and can change much with that order. The plasma energy and colour can be far off if the moments are false.", "The lowest plasmon is taken as the first energy at which ε₁ rises through zero with an ε₂ under 2, or under 5 if that zero is sharp. The strongest peak of energy loss can lie far higher. Over 8 eV ε₁ often grazes zero, so the plasmon can be many eV wide, and another zero could have counted. Its energy hasn't been tested against measurement.", "The remaining notes are on the crystal's structure and ground state.", "The magnetic orders were compared without spin–orbit coupling, which is strong on Ru, and can change which is lowest.", "r²SCAN can give a metal moments that are too large, or that the real one lacks, and can choose the wrong order."], "caution": "The crystal's structure or ground state is in some doubt; see the notes after the results.", "values": {"unscreened_plasma_energy_of_free_electrons_eV": 1.72, "polarisation_of_plasmon_and_onset": "none, as they are those of the mean ε", "lowest_plasmon_eV": 13.72, "interband_onset_eV": null, "reflectance_percent": {"450 nm": 45, "550 nm": 46, "633 nm": 46, "650 nm": 45}, "permittivity_at_633_nm": {"ε1": 15, "ε2": 16}, "interband_ε2": {"0.5 eV": 8.1, "0.75 eV": 4.3, "1 eV": 3.1, "1.25 eV": 5.7, "1.5 eV": 10, "2 eV": 16, "3 eV": 17, "5 eV": 10}, "colour_CIELAB": {"L*": 73, "a*": -1, "b*": 0, "C*": 1}, "sunlight_absorbed_by_an_opaque_piece_percent": 58, "daylight_through_a_10_nm_film_percent": 25, "width_of_hyperbolic_range_eV": 0.0, "absorption_of_a_small_sphere_in_water_um2_per_um3": {"400 to 700 nm": 11, "700 to 1350 nm": 2.3}, "mean_interband_ε2_from_800_to_2500_nm": 5.6}, "structure": {"cell": {"a": 7.679, "c": 3.982}, "sites": [["Mg", "3f", 0.35, 0, 0], ["Mg", "3g", 0.7663, 0, 0.5], ["Ru", "1a", 0, 0, 0], ["Te", "2d", "1/3", "2/3", 0.5]], "relaxed_in": "r²SCAN", "starting_structure": "a calculated one from the Alexandria database"}, "ground_state": {"method": "r²SCAN", "program": "dft", "energy_above_hull_meV_per_atom": 119, "magnetic_order": "ferromagnetic", "kind_of_order_is_decided_in_this_method": false}, "notes_on_the_results": {"notes": ["The free electrons' plasma energy is 1.72 eV (1.7 across c and 1.8 along c). The mean ε₁ first rises through zero at 0.49 eV, but with an ε₂ of 11 that is too damped to count as a plasmon. The lowest zero that is sharp, or has little loss, is the plasmon at 13.72 eV.", "Up to 8 eV, the mean ε₂ of the transitions between bands has a local peak of 18 at 2.4 eV. It is already over 1 at 0.3 eV, the lowest energy that is looked at, so no onset is given. A clear window, in which it stays under 1 just above the plasmon, is looked for only where the plasmon lies under 5 eV.", "At 633 nm, depending on the polarisation, it reflects 44% across c and 50% along c, a contrast of 6 points.", "The absorption of a small sphere of it in water has no strong, clear peak between 0.5 and 5 eV, but rises to 48 μm² per μm³ by 5 eV. The sphere's plasmon needs ε₁ near −3.5 and a small ε₂.", "From 4.55 eV to 5.18 eV, ε₁ is negative for one polarisation and positive for another, and that is the widest of several such stretches. But to count as hyperbolic it has to be larger in size than ε₂ in both, and no such range is 0.05 eV wide. Within that stretch it comes nearest at 4.95 eV, where ε is −3.8 + 10i across c and 3.7 + 9.8i along c.", "The remaining notes are on the crystal's structure and ground state.", "The magnetic order is undecided, since the lowest states are too close to rank with confidence."]}, "run_times": {"this_property": ["r²SCAN single point with independent-particle optics (9 atoms, 624 k-points, 118 bands, k·p interpolation between the k-points, spin-polarised): 1.9 min on 4 vCPUs (AMD EPYC)."]}}